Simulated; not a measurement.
{"formula": "RuBrCl2", "space_group": "Ama2", "property": "magnetic ordering temperature, exchange couplings and magnons", "method": {"name": "r²SCAN linear response, with a classical Monte Carlo", "program": "The DFT code and UppASD 6.0.2"}, "notes": ["These values belong to the calculated collinear order, which may well not be the real one, and another order would have others.", "The spins are turned slightly, with all the electrons free to relax, and the energy is mapped on E = −Σ J e·e over pairs of unit vectors, so a positive J favours parallel spins.", "The model leaves out anisotropy, which can hold a collinear order against a small gain.", "The Curie–Weiss temperature is much rougher than an ordering temperature, and can have the wrong sign where couplings compete.", "A coupling's neighbours are the number of such pairs that an atom of its first site has, on average.", "The remaining notes are on the crystal's structure and ground state.", "Without a U, r²SCAN+rVV10 can turn an insulating oxide or halide with moments into a metal.", "r²SCAN+rVV10 can give a metal moments that are too large, or that the real one lacks, and can choose the wrong order."], "caution": "Some of these results are doubtful; see the notes after them.", "values": {"curie_temperature_K": null, "mean_field_temperature_K": null, "curie_weiss_temperature_K": 26, "model_keeps_the_order": false, "magnon_bandwidth_meV": null, "mean_spins_with_what_they_induce_μB": {"Ru": 0.31}, "chief_couplings": [{"pair": "Ru–Ru", "distance_Å": 2.84, "neighbours": 2, "J_meV": 0.88}, {"pair": "Ru–Ru", "distance_Å": 5.67, "neighbours": 2, "J_meV": -1.35}, {"pair": "Ru–Ru", "distance_Å": 6.23, "neighbours": 4, "J_meV": 0.4}, {"pair": "Ru–Ru", "distance_Å": 6.84, "neighbours": 8, "J_meV": 0.26}, {"pair": "Ru–Ru", "distance_Å": 8.51, "neighbours": 2, "J_meV": 3.03}, {"pair": "Ru–Ru", "distance_Å": 11.35, "neighbours": 2, "J_meV": -2.01}, {"pair": "Ru–Ru", "distance_Å": 17.02, "neighbours": 2, "J_meV": 1.0}]}, "structure": {"cell": {"a": 5.674, "b": 6.135, "c": 10.837}, "sites": [["Ru", "4a", 0, 0, 0], ["Br", "4b", 0.25, 0.1693, 0.1612], ["Cl", "4b", 0.25, 0.1564, 0.8487], ["Cl", "4b", 0.25, 0.1937, 0.4985]], "relaxed_in": "r²SCAN+rVV10", "starting_structure": "a calculated one from the Open Quantum Materials Database"}, "ground_state": {"method": "r²SCAN+rVV10", "program": "dft", "energy_above_hull_meV_per_atom": 9, "magnetic_order": "ferromagnetic"}, "notes_on_the_results": {"notes": ["No d or f shell in it has a moment of over 0.25 μB, so the model takes the atoms with the largest moments for its spins. Such moments needn't act as rigid spins, so its temperatures may be far off.", "An oxide or a halide without a gap is often a false metal, whose couplings can be far from the real crystal's.", "In this calculation it is a metal.", "All of one atom's couplings add up to: Ru +6.79 meV. The model fades them out between 12 and 24 Å, and each sum is of the faded ones, though the chief couplings are given whole. Couplings that aren't listed change these sums markedly.", "Cooled in UppASD, the model ends in a spiral or canted state, 1.9 meV per spin below this order. That gain is 35.8% of the cooled state's energy. In that state the Ru–Ru pairs at 5.67 Å that are parallel in this order have a mean cosine of −0.31, and the Ru–Ru pairs at 11.35 Å that are parallel in this order have a mean cosine of −0.81.", "In a classical Monte Carlo (UppASD) the cooled state orders at 13 K, against 39 K in mean field. Since that state isn't the collinear order that was calculated, neither of its temperatures is given as a value. Couplings from small turns may not hold so far from the calculated order, so they suggest only that turning some spins would lower it. In two directions or three the order has next to no stiffness against a slow twist, since its couplings are weak there, or cancel. The Monte Carlo's figure then rests on what little holds the order together, and on the shape of the sample that was simulated, so it isn't given as a value. Whether and where the real crystal orders would also depend on quantum fluctuations and on the anisotropy, which is left out.", "The response is on a k-mesh of 512 points, with a smearing of 0.1 eV.", "A metal's distant couplings converge slowly. In our test on 142 metals of up to 16 atoms, by the force theorem, a k-mesh 1.5 times as fine, with the couplings faded out by 36 Å, changed the mean-field temperature by a median 1%. It changed those stiffnesses and magnon speeds that we would give as values by a median 3%, and one in ten by over 14%, and it reversed the order's stability against small turns in 9 of the metals."]}, "run_times": {"this_property": ["r²SCAN single point (8 atoms, 96 k-points, spin-polarised, light settings): 21 s on 4 vCPUs (Intel Xeon).", "r²SCAN single point with exchange couplings (8 atoms, 512 k-points, spin-polarised): 11 min on 8 vCPUs (Intel Xeon).", "UppASD, classical Heisenberg Monte Carlo temperature scan with the model's ground state (2 spins and 638 couplings per cell, supercells of some thousands of spins): 5.1 min on 2 vCPUs (AMD EPYC).", "Together these used 96 vCPU-minutes."]}}